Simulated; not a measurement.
{"formula": "ZrVO4", "space_group": "Cmmm", "property": "Bader charges", "method": {"name": "r²SCAN+U (U = 1 eV on V), with Bader's analysis of the density", "program": "our DFT code", "known_error": "In our tests on over 100 crystals, our DFT code's and VASP's mean charges of an element differed by 0.01 e in the median, and by about 0.3 e at most, in perchlorates, where our DFT code's match a calculation with all the electrons."}, "notes": ["A Bader charge is not an oxidation state: in a salt it's usually smaller, and in an alloy it also counts how the atoms share the space.", "Our own script averages the atoms' charges, and gives any maximum of the density on a bond between two like atoms of a non-metal or metalloid to those atoms.", "The remaining notes are on the crystal's structure and ground state.", "r²SCAN+U can choose the wrong magnetic order, or give one to a crystal that really has none.", "A U can give moments to a compound with one d electron that really has none, as it does the metal SrVO₃, and VO₂, whose ions really pair."], "caution": "The crystal's structure or ground state is in some doubt; see the notes after the results.", "structure": {"cell": {"a": 6.51, "b": 6.636, "c": 3.149}, "sites": [["Zr", "2a", 0, 0, 0], ["V", "2c", 0.5, 0, 0.5], ["O", "4h", 0.2104, 0, 0.5], ["O", "4i", 0, 0.3149, 0]], "relaxed_in": "r²SCAN+U (U = 1 eV on V)", "starting_structure": "a calculated one from the Alexandria database"}, "values": {"mean_charges_e": {"Zr": 2.7, "V": 2.26, "O": -1.24}, "mean_basin_volumes_Å3": {"Zr": 9.9, "V": 7.2, "O": 12.7}}, "ground_state": {"method": "r²SCAN+U", "program": "our DFT code", "energy_above_hull_meV_per_atom": 100, "magnetic_order": "antiferromagnetic", "kind_of_order_is_decided_in_this_method": false}, "notes_on_the_results": {"notes": ["The remaining notes are on the crystal's structure and ground state.", "Another structure of this formula, one from Alexandria in space group P2/c, lies 94 meV per atom below the crystal.", "The magnetic order is undecided, since the lowest states are too close to rank with confidence.", "The gap depends on the order: in r²SCAN+U and on the same k-points, another state, with a net moment of 1.0 μB per formula unit, has a gap that is 0.12 eV narrower."]}, "run_times": {"this_property": ["Our DFT code, r²SCAN+U single point with Bader charges (24 atoms, 128 k-points, spin-polarised): 22 s on 16 vCPUs (AMD EPYC)."]}}